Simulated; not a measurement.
{"formula": "MnV3Se6", "space_group": "R3", "property": "magnetic moments under pressure", "method": {"name": "r²SCAN, from cells of slightly less and more volume with the shape and atoms relaxed, at 0 K", "program": "dft", "known_error": "In our tests of r²SCAN on three strongly magnetic metals, the net moment's fall with pressure was within 12% of the measured one in two of them, but three times too small in YFe₂, and in 29 crystals whose d ln m/d ln V was 1 or more, another meta-GGA found no magnetic order in half, and typically differed by a factor of two in the rest."}, "notes": ["r²SCAN can give V, Cr or Mn moments that are too large, or that the real metal lacks, and may then make it far too soft. In one test, on ten metals in which a third or more of the atoms were of those elements and had at least 1 μB, three bulk moduli were 24 to 43% below the measured ones, and the rest within 18%.", "The remaining notes are on the crystal's structure and ground state.", "r²SCAN can give a metal moments that are too large, or that the real one lacks, and can choose the wrong order."], "caution": "The crystal's structure or ground state is in some doubt; see the notes after the results.", "structure": {"cell": {"a": 6.455, "c": 16.941}, "sites": [["Mn", "3a", 0, 0, 0], ["V", "3a", 0, 0, 0.182], ["V", "3a", 0, 0, 0.5045], ["V", "3a", 0, 0, 0.6855], ["Se", "9b", 0.0131, 0.6701, 0.7654], ["Se", "9b", 0.02, 0.3431, 0.2643]], "relaxed_in": "r²SCAN", "starting_structure": "a calculated one from the Alexandria database"}, "values": {"log_moment_slope_with_log_volume": 0.48, "hydrostatic_bulk_modulus_GPa": 79.2}, "ground_state": {"method": "r²SCAN", "program": "dft", "energy_above_hull_meV_per_atom": 46, "magnetic_order": "ferromagnetic"}, "notes_on_the_results": {"notes": ["With 2% less and more volume (steps of 0.02 in ln V), and the shape and atoms relaxed, in the same magnetic order, the pressure changes by +1.66 and −1.51 GPa, which is a bulk modulus of 79.2 GPa. Each 1% of volume changes a by 0.32% and c by 0.36%.", "The integral of the spin density's size, which is 1.24 μB per atom, changes by −0.95% when squeezed and by +0.95% when stretched, so d ln m/d ln V is 0.48. The net moment changes by +0.001 and 0.000 μB per formula unit.", "The remaining notes are on the crystal's structure and ground state.", "The Mn and V ions lie on a symmetry axis and, by a rough count from the net moment, may have their d level partly filled, and no run started from a Jahn–Teller distortion that alternates from ion to ion. So r²SCAN could have missed a gap that needs such a distortion, or an order of the orbitals or charges.", "The ground state's bands, in r²SCAN, touch or overlap only slightly, and that functional can close a real gap."]}, "run_times": {"this_property": ["r²SCAN relaxation in a fixed cell, 5 runs (10 atoms, 448 k-points, spin-polarised): from 24 s (2 steps) to 97 s (5 steps) on 16 vCPUs, summing to 5.9 min."]}}